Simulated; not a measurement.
{"formula": "ScFe6Ga6", "space_group": "Immm", "property": "optical response and colour of a metal", "method": {"name": "r²SCAN", "program": "dft", "known_error": "In our tests on 21 metals, its reflectance near 633 nm missed the measured one by 4 percentage points in the median, but by 19 to 28 in copper, TiN and AuAl₂, and in an earlier test by 38 in VN."}, "notes": ["The spectrum is that of independent particles, without local fields or spin–orbit coupling. The free electrons' damping isn't calculated, but taken as 0.1 eV. The transitions between bands are smeared by 0.1 eV, and their lifetimes, which would smooth peaks and dips, are left out.", "A reflectance is a flat surface's at normal incidence, and the colour is that of its mirror reflection in daylight. They and ε are means over polarisations. The film is free-standing and has that mean ε, and the sunlight is AM1.5G. The sphere is far smaller than the wavelength, and a value for a range is a mean over photon energy.", "These are the figures of the magnetic order that is given, and can change much with that order. The plasma energy and colour can be far off if the moments are false.", "The lowest plasmon is taken as the first energy at which ε₁ rises through zero with an ε₂ under 2, or under 5 if that zero is sharp. The strongest peak of energy loss can lie far higher. Over 8 eV ε₁ often grazes zero, so the plasmon can be many eV wide, and another zero could have counted. Its energy hasn't been tested against measurement.", "The remaining notes are on the crystal's structure and ground state.", "r²SCAN can give a metal moments that are too large, or that the real one lacks, and can choose the wrong order."], "values": {"unscreened_plasma_energy_of_free_electrons_eV": 3.18, "least_unscreened_plasma_energy_over_polarisations_eV": 2.56, "polarisation_of_plasmon_and_onset": "along b", "lowest_plasmon_eV": 16.44, "interband_onset_eV": null, "reflectance_percent": {"450 nm": 48, "550 nm": 54, "633 nm": 56, "650 nm": 56}, "permittivity_at_633_nm": {"ε1": -1.0, "ε2": 21}, "interband_ε2": {"0.5 eV": 80, "0.75 eV": 43, "1 eV": 36, "1.25 eV": 29, "1.5 eV": 26, "2 eV": 21, "3 eV": 14, "5 eV": 9.2}, "plasmonic_quality_−ε1/ε2_at_633_nm": 0.05, "colour_CIELAB": {"L*": 78, "a*": 1, "b*": 6, "C*": 6}, "sunlight_absorbed_by_an_opaque_piece_percent": 42, "daylight_through_a_10_nm_film_percent": 24, "width_of_hyperbolic_range_eV": 0.0, "absorption_of_a_small_sphere_in_water_um2_per_um3": {"400 to 700 nm": 15, "700 to 1350 nm": 4.9}, "mean_interband_ε2_from_800_to_2500_nm": 39}, "structure": {"cell": {"a": 4.974, "b": 8.453, "c": 8.561}, "sites": [["Sc", "2a", 0, 0, 0], ["Fe", "4h", 0, 0.2571, 0.5], ["Fe", "8k", 0.25, 0.25, 0.25], ["Ga", "4g", 0, 0.3278, 0], ["Ga", "4i", 0, 0, 0.3416], ["Ga", "4j", 0.5, 0, 0.1791]], "relaxed_in": "r²SCAN", "starting_structure": "a measured one from the Crystallography Open Database"}, "ground_state": {"method": "r²SCAN", "program": "dft", "energy_above_hull_meV_per_atom": 0, "magnetic_order": "ferromagnetic"}, "notes_on_the_results": {"notes": ["The free electrons' plasma energy is 3.18 eV (2.7 along a, 4.0 along b and 2.6 along c). The plasmon is given for light polarised along b, where the crystal conducts best. With the transitions between bands, the lowest plasmon lies at 16.44 eV, where that polarisation's ε₁ rises through zero and ε₂, with the free electrons' part, is 0.63.", "For light polarised along b, the ε₂ of the transitions between bands is already over 1 at 0.3 eV, the lowest energy that is looked at, so no onset is given. A clear window, in which it stays under 1 just above the plasmon, is looked for only where the plasmon lies under 5 eV.", "At 633 nm, by axis, ε is 1.8 + 21i along a, −7.5 + 20i along b and 2.5 + 21i along c. Depending on the polarisation, it reflects 53% along a, 62% along b and 53% along c, a contrast of 9 points.", "The absorption of a small sphere of it in water has no strong, clear peak between 0.5 and 5 eV, but rises to 52 μm² per μm³ by 5 eV. The sphere's plasmon needs ε₁ near −3.5 and a small ε₂.", "From 0.76 eV to 2.15 eV, ε₁ is negative for one polarisation and positive for another, and that is the widest of several such stretches. But to count as hyperbolic it has to be larger in size than ε₂ in both, and no such range is 0.05 eV wide. Within that stretch it comes nearest at 1.40 eV, where ε is 4.4 + 27i along a, −5.4 + 26i along b and 1.6 + 28i along c."]}, "run_times": {"this_property": ["r²SCAN single point with independent-particle optics (13 atoms, 576 k-points, 91 empty bands, spin-polarised): 71 min on 16 vCPUs (AMD EPYC)."]}}